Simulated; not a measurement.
{"formula": "MgIn15Sn4", "space_group": "P4/mmm", "property": "orbital make-up of the electronic states", "method": {"name": "r²SCAN, with Löwdin's projections of the states", "program": "our DFT code", "known_error": "In our tests on 61 crystals, our DFT code and VASP agreed within 0.05 eV on a centre and 1 point on a share nine times in ten, but another choice of orbitals often changes a share by 10 to 60% of itself, and typically moves a centre by 0.1 eV, or by 0.3 for an early metal's d and 0.7 for a metal's p."}, "notes": ["Our DFT code projects the states on free atoms' orbitals, made orthogonal by Löwdin's method, and our own script averages over energy, so counts and shares are approximate.", "A shell's centre is the mean energy of the middle 80% of its filled states, over all its element's atoms, and its marks are the means around their 10% and 90% points. Its count includes its share of the bonds, so a formally empty shell has one too.", "Energies are from the Fermi level, and states are counted down to −17 eV. A shell may have gaps between its marks, so its centre is a mean and needn't be a level. Weight in a distant band can pull a mark far out, and the centre too.", "Densities of states are of both spins, and are converged to about 5%, except beside narrow peaks and in dips. Those at the Fermi level are averaged over about 0.1 eV, so beside a steep edge they take in its tail.", "The rest of the states lies in shells that aren't named, such as most elements' outer s, or in no orbital, as between the atoms. Most metals' empty p shells aren't projected on, so their neighbours' counts and shares take in part of that weight.", "These states are calculated without spin–orbit coupling, which would split In 5p and Sn 5p.", "The remaining notes are on the crystal's structure and ground state.", "r²SCAN puts grey tin, the reference for Sn, about 0.1 eV per atom too far below white tin, the metal (against the real difference in Mehl et al., arXiv:2010.07168). So a metal's formation energy can be about 0.1 eV too high for each Sn atom, as our fit to measured intermetallics also finds, with a wide scatter. That changes its energy above the hull only where elemental Sn is a competing phase."], "values": {"filled_shells": {"In 5s": {"electrons_per_atom": 1.3, "centre_eV": -4.6, "lower_mark_eV": -8.5, "upper_mark_eV": -1.0}, "In 5p": {"electrons_per_atom": 1.8, "centre_eV": -3.67, "lower_mark_eV": -8.3, "upper_mark_eV": -0.6}, "Sn 5s": {"electrons_per_atom": 1.6, "centre_eV": -6.49, "lower_mark_eV": -9.4, "upper_mark_eV": -1.9}, "Sn 5p": {"electrons_per_atom": 2.3, "centre_eV": -3.02, "lower_mark_eV": -7.1, "upper_mark_eV": -0.5}}, "states_at_the_fermi_level_per_eV_per_atom": 0.45, "mean_states_per_eV_per_atom_in_ranges_from_the_fermi_level": {"−1.5 to 0 eV": 0.45, "−0.3 to 0 eV": 0.42, "0 to 0.3 eV": 0.45, "0 to 1.5 eV": 0.47}, "shares_at_the_fermi_level_percent": {"In 5p": 49, "In 5s": 22, "Sn 5p": 21, "Sn 5s": 4, "the rest": 5}, "states_at_the_fermi_level_per_eV_per_atom_of_its_element": {"In 5s": 0.13, "In 5p": 0.29, "Sn 5s": 0.083, "Sn 5p": 0.47}}, "structure": {"cell": {"a": 4.489, "c": 25.995}, "sites": [["Mg", "1a", 0, 0, 0], ["In", "1c", 0.5, 0.5, 0], ["In", "2e", 0, 0.5, 0.5], ["In", "2h", 0.5, 0.5, 0.1892], ["In", "2h", 0.5, 0.5, 0.3947], ["In", "4i", 0, 0.5, 0.0928], ["In", "4i", 0, 0.5, 0.2959], ["Sn", "2g", 0, 0, 0.199], ["Sn", "2g", 0, 0, 0.4012]], "relaxed_in": "r²SCAN", "starting_structure": "a calculated one from the Alexandria database"}, "ground_state": {"method": "r²SCAN", "program": "our DFT code", "energy_above_hull_meV_per_atom": 69, "magnetic_order": "none"}, "notes_on_the_results": {"notes": ["Within 1.5 eV of the Fermi level the density of states, per eV and atom and averaged over about 0.1 eV, is highest (0.51) at +1.40 eV. Within 1.5 eV of the Fermi level it is lowest (0.42) at −0.20 eV."]}, "run_times": {"this_property": ["Our DFT code, r²SCAN single point with density of states (20 atoms, 192 k-points, 675-point k-mesh for the density of states): 70 s on 16 vCPUs (Intel Xeon)."]}}